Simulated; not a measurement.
{"formula": "Sc4Ga5Al", "space_group": "P4/m", "property": "optical response and colour of a metal", "method": {"name": "r²SCAN", "program": "dft", "known_error": "In our tests on 21 metals, its reflectance near 633 nm missed the measured one by 4 percentage points in the median, but by 19 to 28 in copper, TiN and AuAl₂, and in an earlier test by 38 in VN."}, "notes": ["The spectrum is that of independent particles, without local fields or spin–orbit coupling. The free electrons' damping isn't calculated, but taken as 0.1 eV. The transitions between bands are smeared by 0.1 eV, and their lifetimes, which would smooth peaks and dips, are left out.", "A reflectance is a flat surface's at normal incidence, and the colour is that of its mirror reflection in daylight. They and ε are means over polarisations. The film is free-standing and has that mean ε, and the sunlight is AM1.5G. The sphere is far smaller than the wavelength, and a value for a range is a mean over photon energy.", "The lowest plasmon is taken as the first energy at which ε₁ rises through zero with an ε₂ under 2, or under 5 if that zero is sharp. The strongest peak of energy loss can lie far higher. Over 8 eV ε₁ often grazes zero, so the plasmon can be many eV wide, and another zero could have counted. Its energy hasn't been tested against measurement."], "structure": {"cell": {"a": 6.68, "c": 4.151}, "sites": [["Sc", "4j", 0.1709, 0.3288, 0], ["Ga", "1b", 0, 0, 0.5], ["Ga", "4k", 0.1317, 0.6312, 0.5], ["Al", "1d", 0.5, 0.5, 0.5]], "relaxed_in": "r²SCAN", "starting_structure": "a guess, made by putting other elements into another crystal's structure, and relaxing or resizing it with learned potentials"}, "values": {"unscreened_plasma_energy_of_free_electrons_eV": 3.67, "polarisation_of_plasmon_and_onset": "none, as they are those of the mean ε", "lowest_plasmon_eV": 14.54, "interband_onset_eV": null, "reflectance_percent": {"450 nm": 51, "550 nm": 53, "633 nm": 52, "650 nm": 52}, "permittivity_at_633_nm": {"ε1": 2.1, "ε2": 22}, "interband_ε2": {"0.5 eV": 40, "0.75 eV": 37, "1 eV": 37, "1.25 eV": 30, "1.5 eV": 22, "2 eV": 22, "3 eV": 13, "5 eV": 11}, "colour_CIELAB": {"L*": 78, "a*": 0, "b*": 1, "C*": 1}, "sunlight_absorbed_by_an_opaque_piece_percent": 44, "daylight_through_a_10_nm_film_percent": 22, "width_of_hyperbolic_range_eV": 0.0, "absorption_of_a_small_sphere_in_water_um2_per_um3": {"400 to 700 nm": 14, "700 to 1350 nm": 5.6}, "mean_interband_ε2_from_800_to_2500_nm": 33}, "ground_state": {"method": "r²SCAN", "program": "dft", "energy_above_hull_meV_per_atom": 2, "magnetic_order": "none"}, "notes_on_the_results": {"notes": ["The free electrons' plasma energy is 3.67 eV (3.7 across c and 3.6 along c). The mean ε₁ first rises through zero at 0.82 eV, but with an ε₂ of 37 that is too damped to count as a plasmon. The lowest zero that is sharp, or has little loss, is the plasmon at 14.54 eV.", "The mean ε₂ of the transitions between bands is already over 1 at 0.3 eV, the lowest energy that is looked at, so no onset is given. A clear window, in which it stays under 1 just above the plasmon, is looked for only where the plasmon lies under 5 eV.", "At 633 nm, by axis, ε is 2.4 + 28i across c and 1.6 + 11i along c. Depending on the polarisation, it reflects 57% across c and 41% along c, a contrast of 16 points.", "The absorption of a small sphere of it in water has no strong, clear peak between 0.5 and 5 eV, but rises to 47 μm² per μm³ by 5 eV. The sphere's plasmon needs ε₁ near −3.5 and a small ε₂.", "From 2.07 eV to 4.02 eV, ε₁ is negative for one polarisation and positive for another, and that is the widest of several such stretches. But to count as hyperbolic it has to be larger in size than ε₂ in both, and no such range is 0.05 eV wide. Within that stretch it comes nearest at 2.92 eV, where ε is −5.2 + 14i across c and 5.8 + 12i along c."]}, "run_times": {"this_property": ["r²SCAN single point with independent-particle optics (10 atoms, 350 k-points, 175-point k-mesh for the optics, 132 bands, k·p interpolation between the k-points): 53 s on 4 vCPUs (AMD EPYC)."]}}